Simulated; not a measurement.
{"formula": "PrAg2Ge2", "space_group": "I4/mmm", "property": "vacancy", "of": {"defect": "Ge vacancy", "charge": 0}, "method": {"name": "r²SCAN supercell, relaxed in a fixed cell", "program": "our DFT code", "known_error": "In 25 pure metals the vacancy's energy was 0.3 eV from the measured one on average and up to 1.1 eV off; no alloy or metallic compound was checked, and of magnetic compounds only two oxides, whose O vacancies were 0.3 and 0.9 eV too high."}, "notes": ["It is in a supercell of 50 atoms that repeats every 9.6 Å.", "The 4f electrons of Pr are held in the core, so their moments are left out, and their number can't change beside a vacancy.", "In the compound the chemical potential of Ge is at most its element's, and wherever it is lower, the vacancy costs less by as much.", "The remaining notes are on the crystal's structure and ground state.", "Pr is calculated as trivalent, with its 4f electrons held in the core, so their moment and levels are left out. Its PAW file is pslibrary's, regenerated with an added f projector that was set by agreement with VASP."], "values": {"formation_energy_with_its_atom_put_in_its_element_eV": 1.27, "the_same_with_no_atom_moved_eV": 1.62, "element_as": "Ge (space group Fd-3m)", "change_of_net_moment_without_4f_moments_muB": 0.0}, "structure": {"cell": {"a": 4.312, "c": 11.03}, "sites": [["Pr", "2a", 0, 0, 0], ["Ag", "4d", 0, 0.5, 0.25], ["Ge", "4e", 0, 0, 0.3893]], "relaxed_in": "r²SCAN", "starting_structure": "a calculated one from the Materials Project"}, "ground_state": {"method": "r²SCAN", "program": "our DFT code", "energy_above_hull_meV_per_atom": 0, "magnetic_order_without_4f_moments": "none"}, "notes_on_the_results": {"notes": ["Relaxing moves the nearest atoms: 1 Ge by 0.37 Å inwards; 4 Ag by 0.12 Å inwards on average.", "A learned potential (PET-OMat) gave DFT its first guess, and found no other low minimum by pushing the atoms around this vacancy. From the undistorted crystal, DFT reached the same energy."]}, "run_times": {"this_property": ["The learned potential PET-OMat, relaxations of a supercell with a vacancy (49 atoms, 1 defect position): 31 s on 16 vCPUs (AMD EPYC).", "Our DFT code, r²SCAN relaxation in a fixed cell, 3 runs (18 k-points): from 89 s to 1.8 min (both of those: 49 atoms, 5 steps) on 16 vCPUs (Intel Xeon), summing to 4.8 min.", "Our DFT code, r²SCAN single point, 7 runs: from 33 s (5 atoms, 1,440 k-points) to 5.2 min (49 atoms, 144 k-points) on 16 vCPUs (Intel Xeon), summing to 15 min.", "Our DFT code, r²SCAN single point (5 atoms, 180 k-points): 14 s on 4 vCPUs (Intel Xeon).", "Together these used 5.3 vCPU-hours.", "Its runs, timed or not, include those on the perfect crystal, but not any shared ones behind its element's energy."]}}